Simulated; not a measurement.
{"formula": "MnTiO3", "space_group": "Pnma", "property": "orbital make-up of the electronic states", "method": {"name": "r²SCAN+U (U = 1.7 eV on Mn and 1.4 eV on Ti), with Löwdin's projections of the states", "program": "our DFT code", "known_error": "In our tests on eleven compounds of Cr to Ni, VASP's U, which acts on other orbitals than our DFT code's, gave the d states 1 to 9 points more of the valence edge, in one made the lowest empty state another band's, and moved the d states' centre up by up to 0.4 eV and the anion's p down by up to 0.6 in the five where those were compared, while another choice of orbitals often changes a share by 10 to 60% of itself."}, "notes": ["Our DFT code projects the states on free atoms' orbitals, made orthogonal by Löwdin's method, and our own script averages over energy, so counts and shares are approximate.", "A shell's centre is the mean energy of the middle 80% of its filled states, over all its element's atoms, and its marks are the means around their 10% and 90% points. Its count includes its share of the bonds, so a formally empty shell has one too.", "What a shell has below the lowest energy that is counted, as in the 2s bands of N, O and F, is left out, so its count can be short.", "Energies are from the valence-band top, and states are counted down to −12 eV. A shell may have gaps between its marks, so its centre is a mean and needn't be a level. Weight in a distant band can pull a mark far out, and the centre too.", "The U lowers the filled states of the shell that it acts on and raises the empty ones, so these figures depend on its size.", "The shares of the highest filled and the lowest empty state are means over any states that are degenerate with them. Those within 0.3 eV can differ, since a flatter band nearby can outweigh that state.", "The rest of the states lies in shells that aren't named, such as most elements' outer s, or in no orbital, as between the atoms. Most metals' empty p shells aren't projected on, so their neighbours' counts and shares take in part of that weight.", "The remaining notes are on the crystal's structure and ground state.", "A real form can lie above another if it is made at high pressure or temperature. DFT can also misrank two forms, as r²SCAN puts rutile above anatase, and hcp Co above bcc.", "In our tests on oxides of divalent Mn or Ni, the gap in r²SCAN with a U was mostly too narrow, by up to 1.8 eV.", "r²SCAN+U can choose the wrong magnetic order, or give one to a crystal that really has none."], "caution": "The crystal's structure or ground state is in some doubt; see the notes after the results.", "structure": {"cell": {"a": 5.35, "b": 7.494, "c": 5.158}, "sites": [["Mn", "4c", 0.0527, 0.25, 0.4874], ["Ti", "4a", 0, 0, 0], ["O", "4c", 0.4545, 0.25, 0.6146], ["O", "8d", 0.1946, 0.5602, 0.6904]], "relaxed_in": "r²SCAN+U (U = 1.7 eV on Mn and 1.4 eV on Ti)", "starting_structure": "a calculated one from the Materials Project"}, "values": {"filled_shells": {"Mn 3d": {"electrons_per_atom": 5.2, "centre_eV": -2.18, "lower_mark_eV": -4.6, "upper_mark_eV": -0.3}, "Ti 3d": {"electrons_per_atom": 1.9, "centre_eV": -4.17, "lower_mark_eV": -5.5, "upper_mark_eV": -1.6}, "O 2p": {"electrons_per_atom": 5.0, "centre_eV": -3.34, "lower_mark_eV": -5.3, "upper_mark_eV": -1.1}}, "shares_within_0.3_eV_of_the_valence_band_top_percent": {"O 2p": 49, "Mn 3d": 45, "Ti 3d": 4, "the rest": 2}, "shares_within_0.3_eV_of_the_conduction_band_bottom_percent": {"Ti 3d": 94, "O 2p": 4, "Mn 3d": 1, "the rest": 1}, "shares_of_the_highest_filled_state_percent": {"O 2p": 52, "Mn 3d": 45, "Ti 3d": 1, "the rest": 2}, "shares_of_the_lowest_empty_state_percent": {"Ti 3d": 97, "Mn 3d": 2, "O 2p": 2}}, "ground_state": {"method": "r²SCAN+U", "program": "our DFT code", "energy_above_hull_meV_per_atom": 51, "magnetic_order": "antiferromagnetic"}, "notes_on_the_results": {"notes": ["The remaining notes are on the crystal's structure and ground state.", "The crystal lies 51 meV per atom above another structure of this formula, a measured one (COD 9007384) in space group R-3."]}, "run_times": {"this_property": ["Our DFT code, r²SCAN+U single point with density of states (20 atoms, 100 k-points, 968-point k-mesh for the density of states, spin-polarised): 77 s on 16 vCPUs (AMD EPYC)."]}}